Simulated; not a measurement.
{"material": "amorphous Si₄₅N₂₁C₁₈H₁₆ at 2.093 g/cm³", "nominal_atomic_percent": {"C": 18.0, "H": 16.0, "N": 21.0, "Si": 45.0}, "how_its_cells_were_made": "Learned potentials (NEPs) cooled 6 melts of about 113 atoms (starting temperature 3300 to 4000 K) at 7.2 to 30 K/ps, at the stated density. Of several coolings of each, the amorphous one of lowest energy was annealed by the learned potential PET-MAD. The amorphous ones were 6 from the NEP fitted to PBEsol. VASP, in r²SCAN+rVV10 without spin, then relaxed each glass's atoms at 0 K. Springs hindered gas molecules from forming while it was hot. The density is an input. So fast a quench leaves far more dangling bonds than a real film has, and the composition may really crystallise or unmix.", "cell": "Number 1 of 6. One cell's values scatter about the glass's.", "atoms_in_the_cell": {"C": 20, "H": 18, "N": 24, "Si": 51}, "structure": {"method": "A learned potential's quench, last relaxed in r²SCAN+rVV10 by our DFT code.", "cubic_cell_side_angstrom": 11.716, "positions_angstrom": {"C": [[2.63, 1.89, 9.74], [3.1, 3.65, 3.02], [4.1, 1.64, 5.12], [0.14, 5.16, 2.78], [11.31, 2.99, 10.01], [8.98, 3.97, 3.43], [8.85, 2.16, 5.78], [4.63, 5.88, 4.62], [5.26, 10.51, 0.02], [9.75, 4.34, 7.63], [10.76, 2.95, 1.05], [7.28, 4.96, 5.88], [11.6, 3.63, 4.99], [3.99, 6.91, 10.95], [1.87, 3.77, 0.16], [4.65, 3.82, 11.7], [5.1, 1.31, 2.12], [6.41, 8.47, 9.9], [9.16, 0.88, 11.35], [5.22, 6.7, 7.65]], "H": [[7.22, 3.13, 7.78], [0.75, 6.25, 5.29], [9.6, 7.82, 2.43], [8.74, 7.26, 10.6], [1.61, 9.7, 8.07], [8.56, 9.35, 8.35], [10.37, 0.03, 6.9], [5.53, 8.25, 3.35], [3.65, 10.68, 2.32], [9.81, 10.93, 9.28], [0.55, 0.97, 8.36], [7.33, 5.33, 8.63], [1.16, 7.71, 2.91], [11.32, 5.35, 11.5], [7.98, 7.18, 7.3], [3.56, 8.1, 5.89], [4.72, 2.11, 7.84], [3.14, 1.1, 5.09]], "N": [[2.29, 10.72, 10.45], [9.04, 5.61, 1.14], [6.7, 5.87, 11.46], [3.89, 8.93, 9.19], [7.28, 3.28, 1.11], [3.67, 11.37, 7.93], [10.4, 1.34, 3.5], [1.12, 3.49, 7.68], [7.72, 1.27, 2.91], [9.87, 6.04, 5.25], [2.8, 5.99, 7.33], [2.87, 1.02, 0.7], [9.23, 1.69, 8.65], [6.02, 9.65, 7.53], [6.41, 1.5, 11.27], [8.5, 3.64, 10.6], [7.38, 8.23, 0.98], [0.3, 0.6, 11.3], [4.92, 6.0, 1.99], [7.5, 6.53, 3.38], [7.27, 11.33, 9.5], [1.23, 2.08, 2.66], [6.0, 3.37, 3.73], [3.31, 4.5, 9.22]], "Si": [[8.41, 5.47, 4.49], [4.11, 11.66, 1.3], [0.16, 3.96, 11.52], [7.94, 2.22, 11.47], [6.93, 10.01, 1.08], [4.94, 10.78, 6.83], [6.33, 0.2, 2.99], [9.94, 1.45, 7.05], [4.74, 8.79, 10.75], [2.01, 0.65, 10.98], [5.76, 6.78, 3.32], [11.46, 1.54, 2.15], [10.18, 4.47, 2.01], [4.48, 2.47, 3.48], [5.71, 4.39, 5.14], [5.6, 2.53, 0.69], [9.15, 0.45, 2.84], [4.07, 1.01, 8.93], [8.4, 7.09, 1.97], [10.76, 1.8, 11.3], [7.23, 9.76, 8.82], [1.51, 6.43, 2.23], [8.21, 3.55, 6.74], [5.64, 0.47, 5.29], [10.13, 6.13, 7.1], [8.87, 0.32, 9.59], [0.96, 2.29, 8.92], [7.93, 4.74, 0.13], [9.93, 2.75, 4.48], [2.41, 2.67, 1.47], [5.87, 0.14, 10.41], [3.82, 6.11, 8.93], [11.39, 5.47, 4.6], [3.97, 6.7, 6.22], [7.49, 3.03, 2.9], [1.69, 9.56, 11.69], [3.59, 5.44, 3.0], [2.28, 7.36, 0.1], [1.17, 3.57, 3.56], [11.34, 3.33, 6.81], [9.66, 3.34, 9.24], [3.18, 3.54, 10.67], [5.02, 5.6, 0.27], [11.62, 11.09, 0.79], [6.95, 6.06, 7.39], [2.61, 4.31, 7.63], [7.34, 7.45, 11.08], [5.32, 8.33, 8.39], [2.76, 10.16, 8.86], [4.22, 2.99, 6.4], [9.17, 11.05, 0.74]]}}, "density": {"method": "It's an input.", "g_per_cm3": 2.09}, "pressure": {"method": "The static pressure at that density, in r²SCAN+rVV10 by our DFT code.", "known_error": "It was within 1.5 GPa of VASP's in 19 films. It depends on the quench, and isn't a prediction of a deposited film's stress.", "gpa": -2.8}, "thermal_conductivity": {"method": "Calculated by the harmonic theory of Allen and Feldman, in r²SCAN+rVV10 without spin, by our plane-wave PAW DFT code. That relaxed the cell's atoms again at its volume, to 0.003 eV/Å, and found its force constants by perturbation theory, at 500 eV and the k-point (¼, ¼, ¼). They were interpolated to 4×4×4 wavevectors. The long-ranged forces of the Born charges are left out in this cell, where the filled and empty levels at that k-point, which may be a defect's, lie within 0.5 eV, and the levels there are smeared by 0.05 eV. A mode's diffusivity sums its couplings to the others by the heat flux, and we gave that sum's delta function a Gaussian's standard deviation of 1.6 meV, which is four spacings of the lower half of the modes. The modes have Bose–Einstein statistics, and the structure is frozen at every temperature. Anharmonicity, the long free paths of sound waves, any electrons' heat and a film's interfaces are left out.", "known_error": "It failed its check, and can read far too low. For 17 films of silicon nitride, silicon and carbon at room temperature, it gave a median 0.7 of the measured value, and 0.4 to 1.0 for eight in ten. It told them apart no better than one constant does. Hydrogenated silicon came out at a third of the measured value, and a bulk diamond-like carbon at under a tenth. Three carbon films read 0.8 to 1.5 at room temperature, and 0.4 to 0.9 at 100 K.", "cautions": ["Some of these results are doubtful; see the notes after them."], "at_300_k_w_per_m_k": 0.713, "along_x_y_and_z_at_300_k_w_per_m_k": [0.785, 0.555, 0.799], "by_temperature_w_per_m_k": {"100 K": 0.323, "150 K": 0.478, "200 K": 0.585, "250 K": 0.66, "300 K": 0.713, "400 K": 0.781, "500 K": 0.821, "600 K": 0.845}, "notes_on_the_results": {"cautions": ["In this cell, halving or doubling the Gaussian changes the value at 100 K by 11%."]}}, "notes_on_the_results": {"remarks": ["The cells that count have small voids, as 2% of their volume lies over 2.5 Å from any atom."]}, "run_times": ["r²SCAN+rVV10 relaxation, perturbation theory and Allen–Feldman sums in our DFT code (113 atoms): 791 s on 16 vCPUs (AMD EPYC)."]}